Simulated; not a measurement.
{"formula": "K2Ag2SnSe4", "space_group": "P2/c", "property": "band gap under pressure", "method": {"name": "r²SCAN+rVV10, from cells of slightly less and more volume with the shape and atoms relaxed, at 0 K", "program": "dft", "known_error": "In our tests of r²SCAN on nine mostly stiff crystals without moments, the gap's dE/d ln V was on average 1.0 eV from the measured one and its dE/dP 7 meV per GPa, though a soft crystal's error per GPa can be many times that."}, "notes": ["The slopes leave out spin–orbit coupling, which can change them.", "The remaining notes are on the crystal's structure and ground state.", "r²SCAN+rVV10 puts Cu's and Ag's filled d levels too high, so such a compound's gap is typically 0.6 to 1.1 eV too narrow, and can close."], "caution": "Some of these results are doubtful; see the notes after them.", "structure": {"cell": {"a": 7.582, "b": 5.812, "c": 12.249, "beta": 113.65}, "sites": [["K", "2a", 0, 0, 0], ["K", "2e", 0, 0.4759, 0.25], ["Ag", "4g", 0.5019, 0.2495, 0.0298], ["Sn", "2f", 0.5, 0.7489, 0.25], ["Se", "4g", 0.2629, 0.0294, 0.8092], ["Se", "4g", 0.2638, 0.4762, 0.5739]], "relaxed_in": "r²SCAN+rVV10", "starting_structure": "a measured one from the Crystallography Open Database"}, "values": {"gap_slope_with_pressure_meV_per_GPa": 4.7, "gap_slope_with_log_volume_eV": -0.13, "least_direct_gap_slope_with_log_volume_eV": 0.18, "hydrostatic_bulk_modulus_GPa": 28.1}, "ground_state": {"method": "r²SCAN+rVV10", "program": "dft", "energy_above_hull_meV_per_atom": 0, "band_gap_eV": 1.24, "band_gap_with_spin_orbit_eV": 1.23, "magnetic_order": "none"}, "notes_on_the_results": {"notes": ["With 2% less and more volume (steps of 0.02 in ln V), and the shape and atoms relaxed, the pressure changes by +0.59 and −0.53 GPa, which is a bulk modulus of 28.1 GPa. Each 1% of volume changes a by 0.34%, b by 0.25% and c by 0.42%, and the angles too.", "The r²SCAN+rVV10 gap changes by +3 meV when squeezed and by −3 meV when stretched, so dE/d ln V is −0.13 eV and dE/dP is 4.7 meV per GPa.", "The least direct gap changes by −4 meV when squeezed and by +3 meV when stretched, so its dE/d ln V is 0.18 eV and its dE/dP is −6.4 meV per GPa.", "A slope of under 1 eV in the volume is within the method's error, so even its sign is unsure."]}, "run_times": {"this_property": ["r²SCAN+rVV10 relaxation in a fixed cell, 9 runs (18 atoms, 80 k-points): from 17 s (2 steps) to 41 s (4 steps) on 16 vCPUs (AMD EPYC), summing to 4.4 min.", "r²SCAN+rVV10 single point with band energies, 3 runs (18 atoms, 18 k-points): from 13 s (bands at 33 k-points) to 14 s (bands at 34 k-points) on 16 vCPUs (AMD EPYC), summing to 40 s.", "Together these used 81 vCPU-minutes."]}}